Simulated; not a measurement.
{"formula": "HgIn2Se4", "space_group": "I-4", "property": "relaxed structure and ground state", "method": {"name": "PBE", "program": "VASP 6.6.1", "in_general": "The crystal is relaxed with density functional theory in VASP, a plane-wave PAW code, using PBE, a GGA functional, with spin. DFT starts from a learned potential's guess (PET-MAD or PET-OMat) where that lies near the starting structure, and from the starting structure too where the guess goes far. A few collinear magnetic orders are tried wherever a moment survives, and the relaxation keeps the starting symmetry unless such an order lowers it. All this is at 0 K, for perfectly ordered crystals, without zero-point energy, spin–orbit coupling, a Hubbard U or long-range dispersion forces. VASP gives the energies, forces and stresses, and our own optimiser moves the atoms and the cell, with the stress corrected for the finite cutoff."}, "values": {"volume_Å3_per_atom": 30.51, "density_g_per_cm3": 5.8, "formation_energy_eV_per_atom": -0.464, "band_gap_eV": 0.62, "least_direct_gap_eV": 0.62, "magnetic_order": "none"}, "structure": {"cell": {"a": 6.015, "c": 11.805}, "sites": [["Hg", "2a", 0, 0, 0], ["In", "2b", 0, 0, 0.5], ["In", "2c", 0, 0.5, 0.25], ["Se", "8g", 0.226, 0.2627, 0.6372]], "relaxed_in": "PBE", "starting_structure": "a measured one from the Crystallography Open Database", "before_relaxation": {"space_group": "I-4", "cell": {"a": 5.764, "c": 11.8}, "sites": [["Hg", "2a", 0, 0, 0], ["In", "2b", 0, 0, 0.5], ["In", "2c", 0, 0.5, 0.25], ["Se", "8g", 0.23, 0.27, 0.637]]}}, "measured": ["Measured at an unlisted temperature: a = 5.764 Å and c = 11.800 Å (Hahn et al., Zeitschrift für anorganische und allgemeine Chemie 279, 241, 1955; COD 1537377). The relaxed volume is 8.9% larger. In the measured cell, the relaxed fractional coordinates put every atom within 0.05 Å of its measured place."], "notes_on_the_results": {"notes": ["Relaxed HgIn₂Se₄: space group I-4, 7 atoms in the primitive cell, 30.51 Å³ per atom, 5.80 g/cm³", "Neighbours: Hg has 4 Se at 2.72 Å [HgSe₄ tetrahedron]. In1 has 4 Se at 2.64 Å [InSe₄ tetrahedron, angles 104 to 112°]. In2 has 4 Se at 2.64 Å [InSe₄ tetrahedron, angles 105 to 119°]. Se has 2 In at 2.64 Å and 1 Hg at 2.72 Å.", "Formation energy: −0.464 eV per atom, from simple cubic Hg (space group Pm-3m, not its usual form), tetragonal In (space group I4/mmm) and trigonal Se (space group P3_121).", "Magnetism: no moments survive from a start with parallel spins.", "Band gap (PBE): 0.62 eV, direct, at Γ."]}, "run_times": {"this_calculation": ["VASP, PBE single point, 3 runs (7 atoms): from 20 s (3×3×3 k-mesh, spin-polarised, light settings) to 36 s (5×5×5 k-mesh) on 16 vCPUs, summing to 85 s.", "The learned potential PET-OMat, finite-difference Hessian to precondition DFT's relaxation (7 atoms): 11 s on 4 vCPUs (AMD EPYC).", "VASP, PBE relaxation (7 atoms, 4×4×4 k-mesh, 4 steps): 89 s on 16 vCPUs (AMD EPYC).", "VASP, PBE single point with band energies (7 atoms, 5×5×5 k-mesh, bands at 100 k-points): 87 s on 16 vCPUs (AMD EPYC).", "Together these used 70 vCPU-minutes."]}}